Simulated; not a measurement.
{"formula": "WO3", "space_group": "Pbcn", "property": "point defect", "of": {"defect": "F on O's site", "site": ["O", "8d", 0.2181, 0.4948, 0.0122]}, "method": {"name": "DD-RSH-CAM supercell at one k-point, with the atoms held where r²SCAN left them after a search in PBEsol, and corrected for its size", "program": "VASP 6.6.1, with our DFT code for the band gap and the permittivities, and pydefect 0.10.1 for the correction", "known_error": "Seventeen donors' levels were 0.19 eV from measured ones on average, but the six deeper than 0.1 eV were 0.4 off and the worst 1.7."}, "notes": ["Only the nearest neighbours are listed, so longer bonds may be left out.", "A shallow level's depth isn't the hybrid's own, since the model takes its mass and permittivity from the study in r²SCAN.", "The remaining notes are on the crystal's structure and ground state.", "A measured crystal that otherwise matches it is reported with a distortion to a lower symmetry, which the calculated one lacks.", "The gap in r²SCAN is typically 20 to 30% too narrow, by our tests."], "caution": "Some of these results are doubtful; see the notes after them.", "structure": {"cell": {"a": 7.338, "b": 7.769, "c": 7.58}, "sites": [["W", "8d", 0.2482, 0.2181, 0.0279], ["O", "8d", 0.0004, 0.2206, 0.9655], ["O", "8d", 0.2144, 0.2424, 0.2594], ["O", "8d", 0.2181, 0.4948, 0.0122]], "relaxed_in": "r²SCAN", "starting_structure": "a calculated one from the Materials Project"}, "values": {"host_band_gap_eV": 3.75, "stable_charges": [1, 0], "further_charges_may_be_stable": true, "transition_levels": [{"charges": "+1/0", "above_valence_band_eV": 3.75, "below_conduction_band_eV": 0.0, "kind": "shallow donor"}]}, "ground_state": {"method": "r²SCAN", "program": "our DFT code", "energy_above_hull_meV_per_atom": 0, "magnetic_order": "none"}, "notes_on_the_results": {"notes": ["Charges from +1 to −1 were calculated, in a supercell of 64 atoms whose images lie 10.5 Å apart. There, at one mean-value k-point, away from Γ, VASP relaxed ten defect structures with PBEsol, and then, with r²SCAN, the best at each charge that the defect held. A relaxation stops, often at its first step in the second functional, once it is predicted to gain under 4 meV more in the first or 8 meV in the second, and that gain is counted. One that runs out of steps may have up to 50 meV left. The size correction (after Kumagai and Oba) uses a static permittivity of 11 to over 200 by axis. Of three sites it is on the one that is lowest at a charge of +1, by 0.01 and 0.26 eV in PBEsol. Its other charges were started only there, and on another site its levels may differ.", "VASP then ran DD-RSH-CAM on two of the defect's structures and on the perfect cell, with the atoms held. Those are the states that were stable in r²SCAN or might become so, and the hybrid hasn't tested any other charge. The valence-band top is the perfect cell's highest level, moved by r²SCAN's step from its k-point to the true top, and the gap of 3.8 eV is DD-RSH-CAM's by our DFT code. These values leave out spin–orbit coupling, which narrows the ground state's gap by 0.07 eV. DD-RSH-CAM's share of exact exchange falls from 100% at short range to 19% at long range, which is the inverse of the crystal's electronic permittivity, and is half way between at 0.4 Å. Where a band edge is made of d levels whose shell isn't full, DD-RSH-CAM's gap can be far too wide: by 1 to 3 eV in the monoxides from MnO to NiO (Liu et al., 2020, J. Phys.: Condens. Matter 32, 015502). In our tests it is 0.7 eV too wide in TiO₂, whose shell is empty, and in LiCoO₂, whose cobalt has no moment, it is 6.5 eV where HSE06 gives 4.2.", "As the Fermi level rises through the gap, the defect's charge goes from +1 to 0. (+1/0) is shallow: no deeper state of its electron was found, and a hydrogen-like model with a calculated band mass of 0.42 free-electron masses binds it by under 0.01 eV. No negative state was found to be stable in the gap.", "Counting from the valence-band top, the study from r²SCAN's energies, in HSE06's gap of 2.9 eV, has (+1/0) shallow, under 0.01 eV from the conduction-band bottom by a hydrogen-like model.", "At a charge of +1, it has 2 W at 2.05 to 2.20 Å, where O had 2 W at 1.76 to 2.16 Å.", "In DD-RSH-CAM some of the charge is in a band at a charge of 0, so that state is left out.", "At a charge of +1, DD-RSH-CAM leaves a force of 1.0 eV/Å, net of any in the perfect cell, on an atom, so that state might gain up to some tenths of an eV by relaxing.", "At a charge of −1 the extra electrons spread widely from each of the search's usual starting structures that settled in PBEsol, whose conduction band lies too low. So four distorted starting structures were relaxed again at a k-point where that band lies 0.37 eV higher. None gave a settled structure with those electrons localised in the gap. A DX centre isn't ruled out.", "These further numbers aren't settled. A state at a charge of 0 isn't counted, since some of the charge is in a band. If it is counted, then by DD-RSH-CAM's own states, at +1 and 0, (+1/0) lies 0.01 eV below the conduction-band bottom. The energy of so spread an electron depends on the cell. At its one k-point, the perfect crystal's lowest empty level lies 0.21 eV above the conduction-band bottom, and the electron gains up to 0.36 eV by exchange with itself."]}, "run_times": {"this_property": ["Our DFT code, r²SCAN DFPT permittivity and Born charges with their ground state (32 atoms, 36 k-points, further k-points of its own for the field's response): 1.9 min on 16 vCPUs (AMD EPYC).", "Our DFT code, RPA@r²SCAN dielectric matrix at one q-point with its ground state (32 atoms, 2 k-points, 1,803 empty bands, 150 eV screening cutoff): 73 s on 16 vCPUs (AMD EPYC).", "Our DFT code, DD-RSH-CAM single point (32 atoms, 3×3×3 k-mesh): 2.0 min on 16 vCPUs (AMD EPYC).", "Our DFT code, HSE06 single point (32 atoms, 3×3×3 k-mesh): 70 s on 16 vCPUs (AMD EPYC).", "Our DFT code, r²SCAN single point with band energies (32 atoms, 54 k-points, bands at 4 k-points): 9 s on 16 vCPUs (AMD EPYC).", "Our DFT code, r²SCAN DFPT Γ-point phonons, permittivity and Born charges with their ground state (32 atoms, 36 k-points, further k-points of its own for the field's response): 3.5 min on 16 vCPUs (AMD EPYC).", "Our DFT code, r²SCAN DFPT Γ-point phonons with their ground state (32 atoms, 128 k-points): 3.9 min on 16 vCPUs (AMD EPYC).", "pydefect, finite-size charge corrections, 11 runs: 2 to 3 s each on 4 vCPUs, summing to 29 s.", "Its runs, timed or not, include those on the perfect crystal, and the semilocal search for the defect's structures."]}}